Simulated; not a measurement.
{"formula": "Cu2Al2TeSe3", "space_group": "C2", "property": "Seebeck coefficient against doping and temperature", "of": {"carriers": "holes"}, "method": {"name": "Boltzmann equation at a constant relaxation time, on HSE06's bands with spin–orbit coupling, as our own script fitted them to its levels and r²SCAN's", "program": "The DFT code and BoltzTraP2 26.3.1"}, "notes": ["BoltzTraP2 interpolated the bands from 294 k-points that symmetry leaves distinct, and misses further points near the edges by about 1 meV.", "Each mass is that of one parabolic band with as many holes and the same conductivity or Seebeck coefficient.", "The values without an axis are for grains of all orientations side by side. In so low a symmetry the axes are the conductivity's principal ones, which are found anew at each doping and temperature.", "While one sign of carrier conducts, the coefficient depends on how the relaxation time changes with energy, and not on its length. The second set of values has scattering in proportion to the density of states, which in doped crystals missed measurements by more, nearly always falling short, and sometimes had the wrong sign.", "Doping only moves the Fermi level in the static crystal's bands, which is crude at 10²¹ per cm³. Phonon drag and polarons are left out, and whether the crystal can be so doped or so heated isn't calculated.", "The remaining notes are on the crystal's structure and ground state.", "r²SCAN puts Cu's and Ag's filled d levels too high, so such a compound's gap is typically 0.6 to 1.1 eV too narrow, and can close."], "caution": "Some of these results are doubtful; see the notes after them.", "values": {"net_doping_per_cm3": [1e+18, 1e+19, 1e+20, 1e+21], "seebeck_coefficient_microvolt_per_K": {"300 K": [466, 280, 144, 64], "600 K": [625, 429, 250, 120], "900 K": [711, 514, 322, 159]}, "seebeck_coefficient_with_scattering_by_density_of_states_microvolt_per_K": {"300 K": [353, 169, 57, 8], "600 K": [492, 298, 130, 32], "900 K": [579, 382, 197, 62]}, "seebeck_coefficient_by_axis_microvolt_per_K": {"best conducting": {"300 K": [441, 256, 130, 67], "600 K": [606, 410, 238, 124], "900 K": [704, 507, 321, 163]}, "second": {"300 K": [484, 296, 147, 62], "600 K": [629, 433, 250, 118], "900 K": [711, 514, 322, 158]}, "third": {"300 K": [493, 305, 158, 63], "600 K": [646, 449, 264, 116], "900 K": [719, 520, 324, 155]}}, "conductivity_over_relaxation_time_1e18_per_ohm_m_s": {"300 K": [0.04, 0.38, 3.3, 26], "600 K": [0.031, 0.31, 3.0, 25], "900 K": [0.026, 0.26, 2.6, 22]}, "conductivity_over_relaxation_time_by_axis_1e18_per_ohm_m_s": {"best conducting": {"300 K": [0.055, 0.51, 3.7, 29], "600 K": [0.036, 0.35, 3.2, 27], "900 K": [0.028, 0.28, 2.7, 24]}, "second": {"300 K": [0.035, 0.35, 3.3, 26], "600 K": [0.031, 0.3, 2.9, 24], "900 K": [0.026, 0.26, 2.5, 22]}, "third": {"300 K": [0.029, 0.29, 2.8, 25], "600 K": [0.028, 0.28, 2.8, 23], "900 K": [0.025, 0.25, 2.5, 21]}}, "fermi_level_below_the_valence_band_top_eV": {"300 K": [-0.07, 0.0, 0.08, 0.25], "600 K": [-0.22, -0.1, 0.04, 0.22], "900 K": [-0.4, -0.22, -0.04, 0.18]}, "conductivity_mass_in_electron_masses": {"300 K": [0.71, 0.74, 0.86, 1.1], "600 K": [0.9, 0.9, 0.95, 1.1], "900 K": [1.1, 1.1, 1.1, 1.3]}, "seebeck_mass_in_electron_masses": {"300 K": [0.81, 0.87, 1.2, 2.2], "600 K": [1.4, 1.4, 1.6, 2.3], "900 K": [1.8, 1.8, 1.9, 2.2]}, "highest_power_factor_over_relaxation_time_1e10_W_per_m_K2_s": {"300 K": 11, "600 K": 35, "900 K": 56}, "doping_at_that_power_factor_per_cm3": {"300 K": 1e+21, "600 K": 1e+21, "900 K": 1e+21}, "seebeck_coefficient_at_that_power_factor_microvolt_per_K": {"300 K": 64, "600 K": 120, "900 K": 159}, "with_a_coefficient_of_at_least_100_microvolt_per_K": {"highest_power_factor_over_relaxation_time_1e10_W_per_m_K2_s": {"300 K": 8.5}, "doping_at_that_power_factor_per_cm3": {"300 K": 3e+20}, "seebeck_coefficient_at_that_power_factor_microvolt_per_K": {"300 K": 101}}, "gap_of_these_bands_eV": 2.01}, "structure": {"cell": {"a": 12.59, "b": 5.707, "c": 5.71, "beta": 116.33}, "sites": [["Cu", "4c", 0.1308, 0, 0.8678], ["Al", "4c", 0.1294, 0.5241, 0.3908], ["Te", "2a", 0, 0.2559, 0], ["Se", "2b", 0, 0.7636, 0.5], ["Se", "4c", 0.25, 0.2647, 0.746]], "relaxed_in": "r²SCAN", "starting_structure": "a calculated one from the Open Quantum Materials Database"}, "ground_state": {"method": "r²SCAN", "program": "dft", "energy_above_hull_meV_per_atom": 16, "magnetic_order": "none"}, "notes_on_the_results": {"notes": ["The bands are r²SCAN's, corrected by a fit to HSE06's own levels at 40 k-points. Near the edges the fit misses a point that is left out of it by about 3 meV, on average.", "The bands have a gap of 2.01 eV, against a gap of 1.34 eV in r²SCAN with spin–orbit coupling.", "Within 0.3 eV of their top, the valence bands have maxima at Γ (one valley) and at Γ (one valley, 0.08 eV lower).", "The highest power factor is sought among the dopings of 10¹⁷ to 10²¹ per cm³ that give the coefficient the carriers' own sign, and leave the Fermi level within 0.5 eV of the gap. At 300, 600 and 900 K it is still rising at one of those limits. At 300 K its coefficient is under 100 μV/K in size, so the carriers' own conduction of heat would leave a poor thermoelectric."], "on_the_method": {"known_error": "In our only tests with gaps over 1 eV in r²SCAN, on three oxides and TiCoSb, whose gaps reach 2.2 eV, it fell short of all 14 measured coefficients, typically by a third."}}, "run_times": {"this_property": ["r²SCAN+SOC single point with band energies, 7 runs (8 atoms, 48 k-points): from 11 s (bands at 11 k-points) to 48 s (bands at 76 k-points) on 16 vCPUs (AMD EPYC), summing to 3.4 min.", "r²SCAN+SOC single point with band energies (8 atoms, 48 k-points, bands at 5 k-points): 37 s on 4 vCPUs (AMD EPYC).", "Gaussian-process model of a hybrid's correction to the bands, 3 runs: 2 s each on 4 vCPUs (Intel Xeon), summing to 6 s.", "HSE06+SOC single point with band energies, 2 runs (8 atoms, 3×3×3 k-mesh, light settings): 2.5 min (bands at 12 k-points) and 3.7 min (bands at 18 k-points) on 16 vCPUs (AMD EPYC).", "BoltzTraP2, band interpolation and Boltzmann transport (8 atoms, 14 bands, 294 irreducible k-points): 21 s on 4 vCPUs (Intel Xeon).", "BoltzTraP2, band interpolation and search for valleys (8 atoms, 14 bands, 294 irreducible k-points): 17 s on 4 vCPUs (Intel Xeon).", "Together these used 2.7 vCPU-hours."]}}